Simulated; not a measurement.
{"formula": "Mg2Rh3Te", "space_group": "P-3m1", "property": "orbital make-up of the electronic states", "method": {"name": "r²SCAN, with Löwdin's projections of the states", "program": "our DFT code", "known_error": "In our tests on 61 crystals, our DFT code and VASP agreed within 0.05 eV on a centre and 1 point on a share nine times in ten, but another choice of orbitals often changes a share by 10 to 60% of itself, and typically moves a centre by 0.1 eV, or by 0.3 for an early metal's d and 0.7 for a metal's p."}, "notes": ["Our DFT code projects the states on free atoms' orbitals, made orthogonal by Löwdin's method, and our own script averages over energy, so counts and shares are approximate.", "A shell's centre is the mean energy of the middle 80% of its filled states, over all its element's atoms, and its marks are the means around their 10% and 90% points. Its count includes its share of the bonds, so a formally empty shell has one too.", "Energies are from the Fermi level, and states are counted down to −12 eV, or −17 for Te 5s and Te 5p. A shell may have gaps between its marks, so its centre is a mean and needn't be a level. Weight in a distant band can pull a mark far out, and the centre too.", "Densities of states are of both spins, and are converged to about 5%, except beside narrow peaks and in dips. Those at the Fermi level are averaged over about 0.1 eV, so beside a steep edge they take in its tail.", "The rest of the states lies in shells that aren't named, such as most elements' outer s, or in no orbital, as between the atoms. Most metals' empty p shells aren't projected on, so their neighbours' counts and shares take in part of that weight.", "These states are calculated without spin–orbit coupling, which would split Te 5p.", "The remaining notes are on the crystal's structure and ground state.", "The magnetic orders were compared without spin–orbit coupling, which is strong on Rh, and can change which is lowest."], "caution": "The crystal's structure or ground state is in some doubt; see the notes after the results.", "structure": {"cell": {"a": 4.464, "c": 5.409}, "sites": [["Mg", "2d", "1/3", "2/3", 0.1478], ["Rh", "1a", 0, 0, 0], ["Rh", "2d", "1/3", "2/3", 0.6549], ["Te", "1b", 0, 0, 0.5]], "relaxed_in": "r²SCAN", "starting_structure": "a calculated one from the Open Quantum Materials Database"}, "values": {"filled_shells": {"Rh 4d": {"electrons_per_atom": 8.7, "centre_eV": -2.74, "lower_mark_eV": -4.8, "upper_mark_eV": -1.3}, "Te 5s": {"electrons_per_atom": 1.7, "centre_eV": -13.57, "lower_mark_eV": -14.1, "upper_mark_eV": -7.3}, "Te 5p": {"electrons_per_atom": 4.0, "centre_eV": -6.05, "lower_mark_eV": -7.5, "upper_mark_eV": -2.2}}, "states_at_the_fermi_level_per_eV_per_atom": 0.53, "mean_states_per_eV_per_atom_in_ranges_from_the_fermi_level": {"−1.5 to 0 eV": 0.4, "−0.3 to 0 eV": 0.53, "0 to 0.3 eV": 0.62, "0 to 1.5 eV": 0.43}, "shares_at_the_fermi_level_percent": {"Rh 4d": 69, "Te 5p": 12, "Te 5s": 3, "the rest": 16}, "states_at_the_fermi_level_per_eV_per_atom_of_its_element": {"Rh 4d": 0.73, "Te 5s": 0.095, "Te 5p": 0.39}}, "ground_state": {"method": "r²SCAN", "program": "our DFT code", "energy_above_hull_meV_per_atom": 81, "magnetic_order": "ferromagnetic"}, "notes_on_the_results": {"notes": ["Within 1.5 eV of the Fermi level the density of states, per eV and atom and averaged over about 0.1 eV, is highest (0.99) at the lower end of that range. Within 1.5 eV of the Fermi level it is lowest (0.24) at −0.65 eV.", "The remaining notes are on the crystal's structure and ground state.", "DFT often gives a metal weak moments that the real one lacks, so this one's may not be real."]}, "run_times": {"this_property": ["Our DFT code, r²SCAN single point with density of states (6 atoms, 567 k-points, 3,468-point k-mesh for the density of states, spin-polarised): 23 s on 16 vCPUs (AMD EPYC)."]}}